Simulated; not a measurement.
{"conductor": "IrAl (CsCl type)", "boundary": "Σ33 (714)[11-2] symmetric tilt boundary", "disorientation_deg": 33.6, "series": ["The resistance of grain boundaries in IrAl (CsCl type): symmetric tilt about [11-2]", "The resistance of the Σ33 (714)[11-2] symmetric tilt boundary in cubic conductors"], "method": "Landauer transmission at zero bias between two semi-infinite perfect crystals, from plane-wave PAW DFT in our DFT code, in r²SCAN, PBEsol, LAK (the meta-GGA of Lebeda, Aschebrock and Kümmel) and PBEsol+SOC (with spin–orbit coupling), all on one structure. The junction's potential comes from a slab of 264 atoms, with about 15 Å or more of each crystal, k-points that span 57 Å or more, Fermi–Dirac occupations at 300 K and no search for lower electronic states. Each crystal's potential comes from a bulk run of its own. The plane waves fade out smoothly around 570 eV in r²SCAN, 330 eV in PBEsol, 570 eV in LAK and 330 eV in PBEsol+SOC. The conductance per area, G, is averaged over the electrons' energies at 300 K, with the atoms at rest, and is summed over 1,182 inequivalent k-points in r²SCAN, which the program refined. With G₁ and G₂ the perfect crystals' ballistic conductances, the specific resistance is 1/G − (1/G₁ + 1/G₂)/2, a formula that takes the arriving electrons' directions to be randomised. 1 fΩ m² is 10⁻¹⁵ Ω m². In r²SCAN, PBEsol, LAK and PBEsol+SOC we left out the program's second self-consistent run, at 300 K and on refined k-points.", "structure_found_by": "The clean boundary is flat, ordered and at 0 K. 461 trials on interatomic potentials, ranked by the learned potential PET-MAD, proposed its forms, at the crystal's own composition. r²SCAN relaxed the best in a periodic bicrystal, whose boundaries are about 13 Å apart, and this is the lowest that ended soundly, or the simplest that ties with it. It was then set between two perfect crystals at r²SCAN's lattice, which were held at the offset of that bicrystal's grains, and r²SCAN relaxed the 19 Å between them again, in a slab with about 7 Å or more of each.", "tests": "On 15 ordered grain boundaries in 11 conductors, 25 Å of each crystal in the slab changed the resistance by at most 0.5%. Relaxing a region about 10 Å thicker around each of those boundaries changed its resistance by at most 2%. As a second code, SIESTA with TBtrans repeated 200 of our smaller ordered boundaries in PBEsol, on the same structures and by the same formula. Of those, 95 had a guest, and 183 were drawn at random. It gave no result on 2 more. Our DFT code's whole resistance differed from SIESTA's by a median 1.3%, and by at most 20%.", "lab_check": "We found no usable measurement of the resistance of a boundary or fault in such a compound. On elemental metals' clean boundaries this method missed its lab check, as in earlier studies, since real polycrystals resisted up to several times as much.", "doubts": ["Some of these results are doubtful; see the notes after them."], "results": {"r²SCAN": {"specific_resistance_fOhm_m2": 7.55, "conductance_per_fOhm_m2": 0.09296, "perfect_crystal's_ballistic_conductance_per_fOhm_m2": 0.311, "percent_of_channels_reflected": 70.1, "program's_estimate_of_the_k_sum's_error_in_the_conductance_percent": 0.8}, "PBEsol": {"specific_resistance_fOhm_m2": 6.78, "conductance_per_fOhm_m2": 0.1017, "perfect_crystal's_ballistic_conductance_per_fOhm_m2": 0.328, "percent_of_channels_reflected": 69.0, "program's_estimate_of_the_k_sum's_error_in_the_conductance_percent": 0.9}, "LAK": {"specific_resistance_fOhm_m2": 9.04, "conductance_per_fOhm_m2": 0.07947, "perfect_crystal's_ballistic_conductance_per_fOhm_m2": 0.282, "percent_of_channels_reflected": 71.9, "program's_estimate_of_the_k_sum's_error_in_the_conductance_percent": 0.8}, "PBEsol+SOC": {"specific_resistance_fOhm_m2": 7.96, "conductance_per_fOhm_m2": 0.08937, "perfect_crystal's_ballistic_conductance_per_fOhm_m2": 0.309, "percent_of_channels_reflected": 71.1, "program's_estimate_of_the_k_sum's_error_in_the_conductance_percent": 0.8}}, "range_across_methods_as_percent_of_their_mean": 28.8, "resistivity_that_one_such_boundary_across_a_line_every_10_nm_would_add_uOhm_cm": {"r²SCAN": 75.5, "PBEsol": 67.8, "LAK": 90.4, "PBEsol+SOC": 79.6}, "copper_calculated_likewise": {"boundary": "Σ5 (210)[001] symmetric tilt boundary", "specific_resistance_fOhm_m2": {"r²SCAN": 0.142, "PBEsol": 0.14, "LAK": 0.146}, "this_boundary's_over_that": {"r²SCAN": 53, "PBEsol": 48, "LAK": 62}}, "the_boundary": {"about": "In r²SCAN, for the clean boundary in the periodic bicrystal. A bond joins unlike atoms within 3.24 Å. An atom is disturbed if its neighbours lie, as a root mean square, over a tenth of the shortest bond from their places in either grain.", "lattice_constants_A": [2.994, 2.994, 2.994], "energy_J_m2": 1.593, "excess_volume_A3_per_A2": 0.5, "repeat's_area_A2": 72.8, "the_boundary's_plane_is": "no mirror or glide plane", "disturbed_atoms_per_nm2": 38.5, "net_bonds_missing_per_nm2": 15.1, "shortest_distances_A": {"bicrystal": {"Al–Al": 2.61, "Al–Ir": 2.4, "Ir–Ir": 2.61}, "bulk": {"Al–Al": 2.99, "Al–Ir": 2.59, "Ir–Ir": 2.99}}}, "its_electrons": {"method": "r²SCAN", "percent_reflected_at_0.15_eV_below_the_Fermi_level_at_it_and_0.15_eV_above": [64, 70, 71], "least_and_most_Bader_charge_e": {"between_the_crystals": {"Al": [2.06, 2.33], "Ir": [-2.95, -1.8]}, "in_the_lower_crystal": {"Al": 2.33, "Ir": -2.33}}}, "structure": {"repeat_in_the_plane_A": [[7.3328, 0.0, 0.0], [0.0, 9.9287, 0.0]], "lower_crystal": {"fills_the_heights_below_A": 3.624, "vectors_A": [[7.3328, 0.0, 0.0], [0.0, 9.9287, 0.0], [1.2221, 2.7078, 0.3685]], "atoms_A": [["Ir", 4.146, 4.939, 4.177], ["Al", 4.146, 6.293, 6.388]]}, "atoms_between_A": [["Al", 2.928, 7.191, 3.807], ["Ir", 2.928, 2.227, 3.816], ["Al", 4.148, 9.896, 4.174], ["Ir", 4.152, 4.933, 4.181], ["Al", 5.373, 2.675, 4.546], ["Ir", 5.375, 7.64, 4.541], ["Al", 6.599, 5.379, 4.914], ["Ir", 6.601, 0.414, 4.908], ["Al", 0.498, 8.091, 5.288], ["Ir", 0.49, 3.125, 5.279], ["Al", 1.716, 0.866, 5.664], ["Ir", 1.709, 5.837, 5.639], ["Al", 2.933, 3.575, 6.035], ["Ir", 2.941, 8.535, 6.019], ["Al", 4.154, 6.272, 6.398], ["Ir", 4.152, 1.311, 6.369], ["Al", 5.385, 8.983, 6.763], ["Ir", 5.384, 4.024, 6.739], ["Al", 6.608, 1.75, 7.112], ["Ir", 6.613, 6.732, 7.104], ["Ir", 0.513, 9.431, 7.485], ["Al", 0.511, 4.487, 7.513], ["Ir", 1.709, 2.212, 7.857], ["Al", 1.735, 7.19, 7.908], ["Ir", 2.933, 4.924, 8.21], ["Al", 2.937, 9.874, 8.291], ["Al", 4.141, 2.628, 8.58], ["Ir", 4.184, 7.612, 8.578], ["Ir", 5.399, 0.403, 8.902], ["Al", 5.393, 5.391, 8.978], ["Ir", 6.611, 3.104, 9.26], ["Al", 6.653, 8.056, 9.342], ["Ir", 0.523, 5.818, 9.689], ["Al", 0.533, 0.866, 9.782], ["Ir", 1.753, 8.512, 10.109], ["Al", 1.693, 3.541, 10.199], ["Ir", 2.945, 1.316, 10.434], ["Al", 2.909, 6.271, 10.524], ["Ir", 4.167, 3.983, 10.705], ["Al", 4.191, 8.916, 10.789], ["Al", 5.464, 1.817, 11.158], ["Ir", 5.454, 6.713, 11.166], ["Ir", 6.627, 9.405, 11.381], ["Al", 6.614, 4.421, 11.406], ["Ir", 0.468, 2.138, 12.018], ["Ir", 1.576, 4.887, 12.391], ["Al", 0.414, 7.297, 12.544], ["Al", 1.76, 9.87, 12.702], ["Ir", 3.064, 7.603, 12.732], ["Ir", 4.323, 0.421, 12.754], ["Al", 4.165, 5.28, 12.754], ["Al", 3.061, 2.645, 12.764], ["Ir", 6.841, 9.489, 13.982], ["Al", 6.966, 4.462, 13.996], ["Al", 5.88, 1.914, 14.054], ["Ir", 5.657, 6.732, 14.211], ["Al", 4.416, 8.928, 14.68], ["Ir", 4.507, 3.99, 14.754], ["Al", 3.142, 6.306, 14.956], ["Ir", 3.228, 1.422, 15.073], ["Al", 1.991, 3.616, 15.227], ["Ir", 1.979, 8.588, 15.327], ["Al", 0.82, 0.97, 15.572], ["Ir", 0.779, 5.84, 15.745], ["Al", 6.903, 8.102, 16.034], ["Ir", 6.927, 3.13, 16.154], ["Al", 5.667, 5.423, 16.445], ["Ir", 5.7, 0.443, 16.513], ["Ir", 4.445, 7.651, 16.852], ["Al", 4.451, 2.67, 16.872], ["Al", 3.208, -0.003, 17.144], ["Ir", 3.2, 4.971, 17.221], ["Al", 1.986, 7.244, 17.514], ["Ir", 1.993, 2.264, 17.607], ["Al", 0.769, 4.528, 17.916], ["Ir", 0.788, 9.48, 17.944], ["Ir", 6.869, 6.785, 18.322], ["Al", 6.886, 1.801, 18.309], ["Al", 5.662, 9.039, 18.65], ["Ir", 5.645, 4.078, 18.708], ["Al", 4.42, 6.318, 19.036], ["Ir", 4.43, 1.356, 19.072], ["Ir", 3.216, 8.58, 19.41], ["Al", 3.198, 3.622, 19.401], ["Al", 1.983, 0.913, 19.762], ["Ir", 1.974, 5.886, 19.787], ["Al", 0.763, 8.143, 20.128], ["Ir", 0.755, 3.176, 20.163], ["Al", 6.866, 5.433, 20.514], ["Ir", 6.87, 0.464, 20.527], ["Al", 5.641, 2.724, 20.886], ["Ir", 5.644, 7.689, 20.891], ["Al", 4.418, 0.011, 21.254], ["Ir", 4.412, 4.985, 21.267], ["Al", 3.194, 7.241, 21.618], ["Ir", 3.193, 2.276, 21.629], ["Al", 1.968, 4.537, 21.992], ["Ir", 1.975, 9.495, 21.983], ["Al", 0.748, 1.824, 22.364], ["Ir", 0.748, 6.793, 22.353]], "upper_crystal": {"fills_the_heights_above_A": 22.545, "vectors_A": [[-7.3328, 0.0, 0.0], [0.0, -9.9287, 0.0], [-1.2221, -2.7078, 0.3685]], "atoms_A": [["Ir", 3.187, 4.989, 17.202], ["Al", 3.187, 3.635, 19.413]]}}, "notes_on_the_results": {"doubts": ["In r²SCAN, PBEsol, LAK and PBEsol+SOC: a crystal's potential in the slab strays from its bulk's by over 0.15 eV somewhere, so the slab may be too short.", "In the transmission's longer slab r²SCAN leaves a force of 0.24 eV/Å on a relaxed atom."]}, "run_times": ["r²SCAN relaxation between two leads, in our DFT code (176 atoms): 259 s on 32 vCPUs (AMD EPYC).", "r²SCAN transmission in our DFT code, in which at least one calculation stopped for want of memory: 987 s on 32 vCPUs (Intel Xeon).", "r²SCAN transmission in our DFT code (264 atoms): 1,104 s on one H100.", "PBEsol transmission in our DFT code (264 atoms): 19,038 s on 32 vCPUs (AMD EPYC 9755).", "LAK transmission in our DFT code, in which at least one calculation stopped for want of memory: 1,329 s on 32 vCPUs (Intel Xeon).", "LAK transmission in our DFT code (264 atoms): 1,340 s on one H100.", "PBEsol+SOC transmission in our DFT code (264 atoms): 4,563 s on one H100."]}